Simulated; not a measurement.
{"formula": "Tl2Sc2TeS6", "space_group": "C2/m", "property": "phonon spectrum", "method": {"name": "harmonic phonons by finite displacements in r²SCAN+rVV10", "program": "The DFT code for the forces and phonopy 4.13 for the interpolation, with our own scripts for the force constants and sums", "known_error": "In our tests of r²SCAN on insulators without moments, the highest optical frequency at Γ, without any longitudinal shift, was typically 1.3% from the measured one (91 crystals) and the entropy at 298 K 1.2% (62), with nine in ten within about 6 and 4%, but one soft polar mode was 30% too low."}, "notes": ["The force constants are from frozen waves at 6 distinct wavevectors, on a superlattice that is at least 13 Å across.", "The LO–TO splitting is from Born charges and ε∞ found by perturbation theory with r²SCAN.", "The optical frequencies at Γ are without the shift of the longitudinal modes.", "The sums over the modes are given whether or not the crystal survives to each temperature, and leave out anharmonicity and thermal expansion.", "An instability between the calculated wavevectors could be missed, as could a weak one to a uniform strain.", "The Debye temperature is that of a Debye spectrum with the same mean frequency, and can lie far from the usual one, which rests on the sound waves.", "The dispersion's lines are in the reciprocal axes of the conventional cell, and run from Γ up to the wave that doubles the primitive cell. A point with * is interpolated, which is least sure for the lowest branches, and can make a real mode imaginary. At ζ = 0 the longitudinal modes have their shift for that direction.", "Wavevectors q are in the reciprocal axes of the conventional cell. After ≡ comes the shortest equivalent one.", "The vibrations are calculated without spin–orbit coupling, which can shift them with such heavy atoms.", "The remaining notes are on the crystal's structure and ground state.", "The gap in r²SCAN+rVV10 is typically 20 to 30% too narrow, by our tests.", "With spin–orbit coupling a gap in r²SCAN+rVV10 is usually too narrow, so it needn't be nearer the real one than the gap without."], "structure": {"cell": {"a": 6.553, "b": 11.343, "c": 7.774, "beta": 106.49}, "sites": [["Tl", "4g", 0, 0.1669, 0], ["Sc", "4h", 0, 0.3323, 0.5], ["Te", "2c", 0, 0, 0.5], ["S", "4i", 0.2757, 0, 0.3079], ["S", "8j", 0.2352, 0.1687, 0.6926]], "relaxed_in": "r²SCAN+rVV10", "starting_structure": "a calculated one from the Alexandria database"}, "values": {"has_imaginary_modes": false, "highest_frequency_cm-1": 350, "optical_frequencies_at_gamma_cm-1": [38, 43, 48, 48, 48, 57, 92, 126, 142, 151, 158, 178, 190, 192, 192, 216, 220, 221, 223, 233, 236, 245, 254, 259, 261, 271, 272, 274, 283, 319], "highest_longitudinal_frequency_at_gamma_cm-1": 350, "frequencies_at_zone_boundary_cm-1": {"q = (1, 0, 0) ≡ (0, 1, 0)": [27, 37, 37, 42, 44, 48, 72, 81, 86, 100, 106, 122, 147, 152, 160, 174, 176, 203, 217, 225, 225, 234, 234, 237, 253, 255, 263, 268, 279, 285, 293, 306, 312], "q = (1/2, 1/2, 0)": [27, 34, 37, 42, 44, 51, 71, 78, 99, 102, 103, 122, 139, 156, 168, 172, 174, 206, 209, 215, 227, 233, 240, 241, 249, 258, 262, 265, 278, 283, 296, 309, 322], "q = (1, 0, 1/2) ≡ (0, 1, 1/2)": [29, 35, 35, 37, 43, 51, 75, 77, 90, 102, 106, 125, 145, 159, 159, 171, 188, 204, 207, 217, 221, 233, 234, 236, 256, 258, 261, 274, 281, 293, 295, 304, 306], "q = (1/2, 1/2, 1/2)": [30, 34, 36, 40, 46, 46, 74, 80, 95, 101, 105, 120, 139, 150, 165, 167, 183, 208, 214, 221, 224, 231, 240, 244, 249, 255, 264, 276, 279, 282, 291, 300, 308], "q = (0, 0, 1/2)": [33, 34, 38, 39, 42, 47, 47, 72, 73, 100, 127, 144, 149, 158, 175, 187, 192, 193, 210, 210, 218, 222, 234, 240, 246, 256, 258, 260, 272, 272, 281, 286, 348]}, "dispersion_cm-1": {"(ζ, 0, 0)": {"ζ = 0": [0, 0, 0, 38, 43, 47, 48, 48, 60, 93, 126, 142, 153, 166, 190, 192, 192, 211, 220, 221, 223, 226, 233, 236, 245, 254, 261, 271, 273, 274, 283, 313, 340], "ζ = 1/2*": [30, 36, 38, 38, 45, 46, 75, 83, 92, 101, 112, 117, 138, 152, 175, 181, 181, 198, 209, 217, 222, 226, 232, 247, 248, 256, 261, 265, 273, 277, 302, 310, 330], "ζ = 1": [27, 37, 37, 42, 44, 48, 72, 81, 86, 100, 106, 122, 147, 152, 160, 174, 176, 203, 217, 225, 225, 234, 234, 237, 253, 255, 263, 268, 279, 285, 293, 306, 312]}, "(0, ζ, 0)": {"ζ = 0": [0, 0, 0, 38, 43, 47, 48, 51, 57, 93, 126, 151, 158, 158, 178, 192, 192, 216, 220, 221, 223, 233, 236, 241, 245, 254, 259, 271, 272, 273, 283, 319, 331], "ζ = 1/2*": [21, 28, 36, 37, 45, 46, 56, 73, 87, 89, 112, 136, 142, 158, 174, 178, 197, 198, 214, 221, 230, 232, 235, 238, 251, 255, 264, 268, 281, 284, 284, 304, 326], "ζ = 1": [27, 37, 37, 42, 44, 48, 72, 81, 86, 100, 106, 122, 147, 152, 160, 174, 176, 203, 217, 225, 225, 234, 234, 237, 253, 255, 263, 268, 279, 285, 293, 306, 312]}, "(0, 0, ζ)": {"ζ = 0": [0, 0, 0, 38, 44, 47, 48, 48, 92, 111, 126, 142, 153, 158, 181, 190, 192, 192, 217, 220, 221, 223, 233, 236, 245, 254, 260, 261, 271, 273, 274, 283, 348], "ζ = 1/4*": [22, 22, 38, 40, 43, 46, 47, 48, 89, 105, 127, 143, 151, 158, 177, 188, 192, 193, 212, 216, 220, 222, 235, 239, 244, 255, 259, 261, 271, 271, 279, 285, 348], "ζ = 1/2": [33, 34, 38, 39, 42, 47, 47, 72, 73, 100, 127, 144, 149, 158, 175, 187, 192, 193, 210, 210, 218, 222, 234, 240, 246, 256, 258, 260, 272, 272, 281, 286, 348]}}, "density_of_states": {"bin_width_cm-1": 20, "percent_of_modes": [1, 10, 9, 5, 5, 5, 4, 5, 5, 5, 7, 10, 10, 9, 5, 4, 2, 0]}, "mean_frequency_cm-1": 173, "mean_frequency_by_element_cm-1": {"Tl": 42, "Sc": 204, "Te": 120, "S": 215}, "debye_temperature_of_the_mean_frequency_K": 331, "widest_gap_cm-1": 0, "zero_point_energy_meV_per_atom": 32.1, "vibrational_free_energy_meV_per_atom": {"50 K": 31, "100 K": 26, "200 K": 4, "298 K": -28, "600 K": -169, "1000 K": -416}, "vibrational_entropy_J_per_K_mol_atoms": {"50 K": 6.2, "100 K": 14.0, "200 K": 26.9, "298 K": 35.9, "600 K": 52.7, "1000 K": 65.3}, "isochoric_heat_capacity_J_per_K_mol_atoms": {"50 K": 7.9, "100 K": 15.2, "200 K": 21.4, "298 K": 23.2, "600 K": 24.5, "1000 K": 24.8}, "isochoric_specific_heat_at_298_K_J_per_g_K": 0.312, "mean_on_site_force_constant_N_per_m": {"Tl": 26, "Sc": 128, "Te": 143, "S": 94}, "rms_displacement_along_one_axis_at_298_K_Å": {"Tl": 0.167, "Sc": 0.108, "Te": 0.106, "S": 0.11}, "rms_displacement_along_one_axis_at_0_K_Å": {"Tl": 0.047, "Sc": 0.049, "Te": 0.039, "S": 0.054}, "rms_displacement_by_axis_at_298_K_Å": {"Tl": {"a": 0.166, "b": 0.166, "c": 0.167}, "Sc": {"a": 0.092, "b": 0.097, "c": 0.127}, "Te": {"a": 0.096, "b": 0.098, "c": 0.119}, "S": {"a": 0.102, "b": 0.105, "c": 0.119}}}, "ground_state": {"method": "r²SCAN+rVV10", "program": "dft", "energy_above_hull_meV_per_atom": 19, "magnetic_order": "none"}, "notes_on_the_results": {"notes": ["The zone's boundary is listed only where a wave doubles the cell. The softest mode there has 95% of its kinetic energy on Tl, and moves the atoms mostly along a. Tl moves furthest.", "The spectrum has no gap wider than 6 cm⁻¹."]}, "run_times": {"this_property": ["r²SCAN+rVV10 single point (11 atoms, 96 k-points): 31 s on 4 vCPUs (Intel Xeon).", "r²SCAN+rVV10 single point, 89 runs: from 10 s (11 atoms, 96 k-points) to 38 s (22 atoms, 48 k-points) on 16 vCPUs, summing to 35 min.", "r²SCAN DFPT permittivity and Born charges with their ground state (11 atoms, 63 k-points, further k-points of its own for the field's response): 54 s on 16 vCPUs (Intel Xeon).", "phonopy, phonon spectrum and thermal properties from given force constants (11 atoms): 3 s on 4 vCPUs (AMD EPYC).", "phonopy, phonon density of states from given force constants (11 atoms): 2 s on 4 vCPUs (AMD EPYC).", "phonopy, phonon dispersion from given force constants (11 atoms): 2 s on 4 vCPUs (AMD EPYC).", "Together these used 9.5 vCPU-hours."]}}